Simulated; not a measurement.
{"material": "amorphous Ti₁O₁.₇₁N₀.₁₉ on 4H-SiC", "family": "amorphous insulators on GaN and silicon carbide", "design": {"channel": "4H-SiC", "host": "Ti", "guest": null, "share": 0.3, "nitrogen": 0.1}, "what": "one periodic stack of amorphous Ti₁O₁.₇₁N₀.₁₉ and 4H-SiC(0001), with two interfaces", "formula": "Ti34C120H24N8O68Si120", "method": "Quenched from the melt with the learned potential PET-MAD, and partly relaxed in r²SCAN with the channel's inner planes held. The barriers use this stack's line-up, HSE06 edges for the channel, and dielectric-dependent PBE0 edges for the vibrating glass. The channel is two mirrored halves, whose backs are capped with hydrogen and face each other across a gap.", "check_against_measurements": {"summary": "Barriers for holes were compared with 18 photoemission values from three groups, mostly of simple oxides on GaN. A change of insulator within one group's values was 0.63 eV off, against 1.03 eV for predicting no change, but among the metal oxides alone it was hardly better than predicting no change. Barriers for electrons failed the same check (1.6 eV off, no better than no change), and oxynitrides, the interface's own dipole and the other properties are unchecked.", "properties": {"barrier for holes": {"bar": "missed, with an error in a change of 0.63 eV, where 0.5 was allowed and predicting no change gives 1.03", "least_change_taken_as_resolved": "0.65 eV"}}, "failed": {"barrier for electrons": "an error in a change of 1.63 eV, against a bar of 0.50 and 1.60 for predicting no change"}}, "known_limit": "Against 12 measured cases on GaN and SiC, ten of this method's conduction edges were within about 0.8 eV, as often high as low. MgO's was about 3 eV too low, and that of an oxide of Al and Ti 1.5 eV too high. So a change in the barrier for electrons between insulators was no better than predicting none.", "caveats": ["By our own rule, a cell is partly crystallised if its cations' strongest Bragg peak is over half a perfect crystal's. Glassy ones have 0.15 to 0.4 of it, and some lie between.", "The hybrid's gaps of these glasses can miss those of real films by about 2 eV either way. Silica's is 9.9 eV against a measured 8.9 (Afanas'ev and Stesmans, 2000), and MgO's barriers on GaN are 2.3 eV for holes and 0.1 for electrons, against a measured 1.2 and 2.8 (Supardan and colleagues, 2019)."], "quench_ps": 13.8, "partly_crystallised": false, "strongest_bragg_peak_of_the_cations": 0.402, "barriers_ev": {"electrons": -0.874, "holes": 1.647}, "r2scan_gap_at_one_k_point_ev": 1.217, "largest_force_left_ev_angstrom": 0.088, "structure_from_learned_potential": {"lattice_angstrom": [[9.228, 5.328, 0.0], [-9.228, 5.328, 0.0], [0.0, 0.0, 44.53]], "sites_fractional": [["Si", 0.0015, 0.5041, 0.6148], ["Si", 0.1711, 0.8341, 0.6153], ["Si", 0.002, 0.0056, 0.6152], ["Si", 0.1714, 0.3352, 0.6147], ["Si", 0.3321, 0.6655, 0.6154], ["Si", 0.332, 0.1651, 0.6157], ["Si", 0.5025, 0.5067, 0.6156], ["Si", 0.6718, 0.836, 0.6164], ["Si", 0.5008, 0.0039, 0.616], ["Si", 0.6678, 0.3322, 0.6157], ["Si", 0.8314, 0.6672, 0.6149], ["Si", 0.8312, 0.1649, 0.6144], ["C", 0.1686, 0.6684, 0.6004], ["C", 0.3347, 0.001, 0.601], ["C", 0.1687, 0.1683, 0.6005], ["C", 0.3351, 0.5023, 0.6006], ["C", 0.5017, 0.835, 0.6033], ["C", 0.5002, 0.3355, 0.6028], ["C", 0.6676, 0.6698, 0.6005], ["C", 0.8344, 0.0003, 0.6005], ["C", 0.666, 0.1667, 0.6002], ["C", 0.833, 0.5008, 0.6014], ["C", 0.0024, 0.8355, 0.6027], ["C", 0.0014, 0.3347, 0.6023], ["Si", 0.1671, 0.6671, 0.5586], ["Si", 0.3337, 0.0002, 0.5589], ["Si", 0.167, 0.1669, 0.5587], ["Si", 0.3337, 0.5005, 0.5587], ["Si", 0.5005, 0.8338, 0.5597], ["Si", 0.4999, 0.3337, 0.5596], ["Si", 0.6666, 0.6673, 0.5587], ["Si", 0.8332, 0.9996, 0.5587], ["Si", 0.6661, 0.1664, 0.5587], ["Si", 0.833, 0.4999, 0.559], ["Si", 0.0005, 0.8338, 0.5594], ["Si", 0.0002, 0.3336, 0.5592], ["C", 0.1667, 0.5, 0.5449], ["C", 0.3333, 0.8333, 0.5449], ["C", 0.1667, 1.0, 0.5449], ["C", 0.3333, 0.3333, 0.5449], ["C", 0.5, 0.6667, 0.5449], ["C", 0.5, 0.1667, 0.5449], ["C", 0.6667, 0.5, 0.5449], ["C", 0.8333, 0.8333, 0.5449], ["C", 0.6667, 1.0, 0.5449], ["C", 0.8333, 0.3333, 0.5449], ["C", 0.0, 0.6667, 0.5449], ["C", 0.0, 0.1667, 0.5449], ["Si", 0.1667, 0.5, 0.5023], ["Si", 0.3333, 0.8333, 0.5023], ["Si", 0.1667, 1.0, 0.5023], ["Si", 0.3333, 0.3333, 0.5023], ["Si", 0.5, 0.6667, 0.5023], ["Si", 0.5, 0.1667, 0.5023], ["Si", 0.6667, 0.5, 0.5023], ["Si", 0.8333, 0.8333, 0.5023], ["Si", 0.6667, 1.0, 0.5023], ["Si", 0.8333, 0.3333, 0.5023], ["Si", 0.0, 0.6667, 0.5023], ["Si", 0.0, 0.1667, 0.5023], ["C", 0.1667, 0.6667, 0.4882], ["C", 0.3333, 0.0, 0.4882], ["C", 0.1667, 0.1667, 0.4882], ["C", 0.3333, 0.5, 0.4882], ["C", 0.5, 0.8333, 0.4882], ["C", 0.5, 0.3333, 0.4882], ["C", 0.6667, 0.6667, 0.4882], ["C", 0.8333, 0.0, 0.4882], ["C", 0.6667, 0.1667, 0.4882], ["C", 0.8333, 0.5, 0.4882], ["C", 0.0, 0.8333, 0.4882], ["C", 0.0, 0.3333, 0.4882], ["Si", 0.1667, 0.6667, 0.4458], ["Si", 0.3333, 0.0, 0.4458], ["Si", 0.1667, 0.1667, 0.4458], ["Si", 0.3333, 0.5, 0.4458], ["Si", 0.5, 0.8333, 0.4458], ["Si", 0.5, 0.3333, 0.4458], ["Si", 0.6667, 0.6667, 0.4458], ["Si", 0.8333, 0.0, 0.4458], ["Si", 0.6667, 0.1667, 0.4458], ["Si", 0.8333, 0.5, 0.4458], ["Si", 0.0, 0.8333, 0.4458], ["Si", 0.0, 0.3333, 0.4458], ["C", 1.0, 0.5, 0.4318], ["C", 0.1667, 0.8333, 0.4318], ["C", 0.0, 0.0, 0.4318], ["C", 0.1667, 0.3333, 0.4318], ["C", 0.3333, 0.6667, 0.4318], ["C", 0.3333, 0.1667, 0.4318], ["C", 0.5, 0.5, 0.4318], ["C", 0.6667, 0.8333, 0.4318], ["C", 0.5, 1.0, 0.4318], ["C", 0.6667, 0.3333, 0.4318], ["C", 0.8333, 0.6667, 0.4318], ["C", 0.8333, 0.1667, 0.4318], ["Si", 1.0, 0.5, 0.3892], ["Si", 0.1667, 0.8333, 0.3892], ["Si", 0.0, 0.0, 0.3892], ["Si", 0.1667, 0.3333, 0.3892], ["Si", 0.3333, 0.6667, 0.3892], ["Si", 0.3333, 0.1667, 0.3892], ["Si", 0.5, 0.5, 0.3892], ["Si", 0.6667, 0.8333, 0.3892], ["Si", 0.5, 1.0, 0.3892], ["Si", 0.6667, 0.3333, 0.3892], ["Si", 0.8333, 0.6667, 0.3892], ["Si", 0.8333, 0.1667, 0.3892], ["C", 0.1667, 0.6667, 0.3751], ["C", 0.3333, 0.0, 0.3751], ["C", 0.1667, 0.1667, 0.3751], ["C", 0.3333, 0.5, 0.3751], ["C", 0.5, 0.8333, 0.3751], ["C", 0.5, 0.3333, 0.3751], ["C", 0.6667, 0.6667, 0.3751], ["C", 0.8333, 0.0, 0.3751], ["C", 0.6667, 0.1667, 0.3751], ["C", 0.8333, 0.5, 0.3751], ["C", 0.0, 0.8333, 0.3751], ["C", 0.0, 0.3333, 0.3751], ["H", 0.1667, 0.6667, 0.3511], ["H", 0.3333, 0.0, 0.3511], ["H", 0.1667, 0.1667, 0.3511], ["H", 0.3333, 0.5, 0.3511], ["H", 0.5, 0.8333, 0.3511], ["H", 0.5, 0.3333, 0.3511], ["H", 0.6667, 0.6667, 0.3511], ["H", 0.8333, 0.0, 0.3511], ["H", 0.6667, 0.1667, 0.3511], ["H", 0.8333, 0.5, 0.3511], ["H", 0.0, 0.8333, 0.3511], ["H", 0.0, 0.3333, 0.3511], ["Si", 0.9992, 0.5068, 0.9992], ["Si", 0.1642, 0.8371, 0.0013], ["Si", 0.9991, 0.0054, 0.0006], ["Si", 0.1658, 0.3344, 0.0019], ["Si", 0.329, 0.6656, 0.0004], ["Si", 0.3305, 0.1663, 0.9993], ["Si", 0.4965, 0.5027, 0.9986], ["Si", 0.6638, 0.8381, 0.9989], ["Si", 0.4936, 0.0011, 0.999], ["Si", 0.6721, 0.3441, 0.9964], ["Si", 0.8339, 0.6711, 0.0017], ["Si", 0.8316, 0.1679, 0.9984], ["C", 0.1651, 0.6691, 0.0143], ["C", 0.332, 0.003, 0.015], ["C", 0.1668, 0.1692, 0.0151], ["C", 0.3323, 0.5013, 0.015], ["C", 0.4965, 0.835, 0.0133], ["C", 0.5011, 0.3366, 0.0115], ["C", 0.6636, 0.6697, 0.0128], ["C", 0.8306, 0.0024, 0.0141], ["C", 0.6649, 0.171, 0.0115], ["C", 0.833, 0.5031, 0.0146], ["C", 0.9984, 0.8382, 0.0149], ["C", 0.9977, 0.3364, 0.0128], ["Si", 0.1663, 0.6668, 0.0566], ["Si", 0.3335, 0.0007, 0.0567], ["Si", 0.167, 0.1669, 0.0569], ["Si", 0.3336, 0.5002, 0.0569], ["Si", 0.4994, 0.8338, 0.0561], ["Si", 0.5007, 0.334, 0.0554], ["Si", 0.6657, 0.6671, 0.056], ["Si", 0.8326, 0.0003, 0.0563], ["Si", 0.6663, 0.1679, 0.0553], ["Si", 0.833, 0.4998, 0.0565], ["Si", 0.9998, 0.8344, 0.0569], ["Si", 0.9991, 0.3338, 0.056], ["C", 0.1667, 0.5, 0.0706], ["C", 0.3333, 0.8333, 0.0706], ["C", 0.1667, 1.0, 0.0706], ["C", 0.3333, 0.3333, 0.0706], ["C", 0.5, 0.6667, 0.0706], ["C", 0.5, 0.1667, 0.0706], ["C", 0.6667, 0.5, 0.0706], ["C", 0.8333, 0.8333, 0.0706], ["C", 0.6667, 1.0, 0.0706], ["C", 0.8333, 0.3333, 0.0706], ["C", 0.0, 0.6667, 0.0706], ["C", 0.0, 0.1667, 0.0706], ["Si", 0.1667, 0.5, 0.1131], ["Si", 0.3333, 0.8333, 0.1131], ["Si", 0.1667, 1.0, 0.1131], ["Si", 0.3333, 0.3333, 0.1131], ["Si", 0.5, 0.6667, 0.1131], ["Si", 0.5, 0.1667, 0.1131], ["Si", 0.6667, 0.5, 0.1131], ["Si", 0.8333, 0.8333, 0.1131], ["Si", 0.6667, 1.0, 0.1131], ["Si", 0.8333, 0.3333, 0.1131], ["Si", 0.0, 0.6667, 0.1131], ["Si", 0.0, 0.1667, 0.1131], ["C", 0.1667, 0.6667, 0.1273], ["C", 0.3333, 0.0, 0.1273], ["C", 0.1667, 0.1667, 0.1273], ["C", 0.3333, 0.5, 0.1273], ["C", 0.5, 0.8333, 0.1273], ["C", 0.5, 0.3333, 0.1273], ["C", 0.6667, 0.6667, 0.1273], ["C", 0.8333, 0.0, 0.1273], ["C", 0.6667, 0.1667, 0.1273], ["C", 0.8333, 0.5, 0.1273], ["C", 0.0, 0.8333, 0.1273], ["C", 0.0, 0.3333, 0.1273], ["Si", 0.1667, 0.6667, 0.1696], ["Si", 0.3333, 0.0, 0.1696], ["Si", 0.1667, 0.1667, 0.1696], ["Si", 0.3333, 0.5, 0.1696], ["Si", 0.5, 0.8333, 0.1696], ["Si", 0.5, 0.3333, 0.1696], ["Si", 0.6667, 0.6667, 0.1696], ["Si", 0.8333, 0.0, 0.1696], ["Si", 0.6667, 0.1667, 0.1696], ["Si", 0.8333, 0.5, 0.1696], ["Si", 0.0, 0.8333, 0.1696], ["Si", 0.0, 0.3333, 0.1696], ["C", 1.0, 0.5, 0.1836], ["C", 0.1667, 0.8333, 0.1836], ["C", 0.0, 0.0, 0.1836], ["C", 0.1667, 0.3333, 0.1836], ["C", 0.3333, 0.6667, 0.1836], ["C", 0.3333, 0.1667, 0.1836], ["C", 0.5, 0.5, 0.1836], ["C", 0.6667, 0.8333, 0.1836], ["C", 0.5, 1.0, 0.1836], ["C", 0.6667, 0.3333, 0.1836], ["C", 0.8333, 0.6667, 0.1836], ["C", 0.8333, 0.1667, 0.1836], ["Si", 1.0, 0.5, 0.2262], ["Si", 0.1667, 0.8333, 0.2262], ["Si", 0.0, 0.0, 0.2262], ["Si", 0.1667, 0.3333, 0.2262], ["Si", 0.3333, 0.6667, 0.2262], ["Si", 0.3333, 0.1667, 0.2262], ["Si", 0.5, 0.5, 0.2262], ["Si", 0.6667, 0.8333, 0.2262], ["Si", 0.5, 1.0, 0.2262], ["Si", 0.6667, 0.3333, 0.2262], ["Si", 0.8333, 0.6667, 0.2262], ["Si", 0.8333, 0.1667, 0.2262], ["C", 0.1667, 0.6667, 0.2403], ["C", 0.3333, 0.0, 0.2403], ["C", 0.1667, 0.1667, 0.2403], ["C", 0.3333, 0.5, 0.2403], ["C", 0.5, 0.8333, 0.2403], ["C", 0.5, 0.3333, 0.2403], ["C", 0.6667, 0.6667, 0.2403], ["C", 0.8333, 0.0, 0.2403], ["C", 0.6667, 0.1667, 0.2403], ["C", 0.8333, 0.5, 0.2403], ["C", 0.0, 0.8333, 0.2403], ["C", 0.0, 0.3333, 0.2403], ["H", 0.1667, 0.6667, 0.2644], ["H", 0.3333, 0.0, 0.2644], ["H", 0.1667, 0.1667, 0.2644], ["H", 0.3333, 0.5, 0.2644], ["H", 0.5, 0.8333, 0.2644], ["H", 0.5, 0.3333, 0.2644], ["H", 0.6667, 0.6667, 0.2644], ["H", 0.8333, 0.0, 0.2644], ["H", 0.6667, 0.1667, 0.2644], ["H", 0.8333, 0.5, 0.2644], ["H", 0.0, 0.8333, 0.2644], ["H", 0.0, 0.3333, 0.2644], ["Ti", 0.1665, 0.1513, 0.9408], ["O", 0.4043, 0.0816, 0.9053], ["O", 0.6707, 0.3131, 0.6517], ["O", 0.8109, 0.6642, 0.6512], ["Ti", 0.7354, 0.0054, 0.9352], ["O", 0.5075, 0.535, 0.652], ["O", 0.0082, 0.1732, 0.6982], ["O", 0.0986, 0.4227, 0.8605], ["Ti", 0.3127, 0.974, 0.9402], ["Ti", 0.6901, 0.6701, 0.6793], ["Ti", 0.5296, 0.6431, 0.8257], ["O", 0.9822, 0.5249, 0.8971], ["O", 0.4955, 0.1452, 0.7058], ["Ti", 0.0206, 0.8647, 0.7202], ["Ti", 0.3297, 0.5087, 0.6789], ["O", 0.4082, 0.543, 0.8563], ["N", 0.3036, 0.852, 0.7901], ["O", 0.5688, 0.7005, 0.7813], ["Ti", 0.2813, 0.7625, 0.7502], ["O", 0.872, 0.3346, 0.8164], ["O", 0.7027, 0.0394, 0.7022], ["O", 0.6604, 0.8534, 0.9622], ["O", 0.782, 0.6085, 0.789], ["O", 0.4865, 0.4659, 0.7499], ["Ti", 0.5385, 0.1389, 0.7495], ["O", 0.866, 0.681, 0.9099], ["O", 0.9219, 0.5923, 0.8412], ["O", 0.6188, 0.0925, 0.7857], ["O", 0.2919, 0.569, 0.9054], ["O", 0.472, 0.9935, 0.9622], ["O", 0.1271, 0.9978, 0.915], ["O", 0.7483, 0.2847, 0.865], ["Ti", 0.6889, 0.2197, 0.8215], ["O", 0.1977, 0.3388, 0.6512], ["O", 0.5204, 0.0529, 0.8463], ["N", 0.1705, 0.506, 0.6995], ["O", 0.4951, 0.0181, 0.6532], ["N", 0.6724, 0.507, 0.7015], ["O", 0.8431, 0.6714, 0.9652], ["Ti", 0.461, 0.6384, 0.7456], ["O", 0.8403, 0.8353, 0.7019], ["Ti", 0.5965, 0.8997, 0.7809], ["Ti", 0.9288, 0.4359, 0.8578], ["N", 0.4856, 0.847, 0.7466], ["O", 0.9692, 0.477, 0.7448], ["O", 0.8275, 0.1578, 0.9614], ["Ti", 0.8588, 0.546, 0.9407], ["N", 0.3128, 0.1474, 0.9607], ["O", 0.2873, 0.8227, 0.7038], ["O", 0.3157, 0.6466, 0.6523], ["Ti", 0.3744, 0.8738, 0.8303], ["O", 0.278, 0.5889, 0.755], ["O", 0.8412, 0.9594, 0.9101], ["Ti", 0.6772, 0.1703, 0.6758], ["O", 0.7087, 0.7089, 0.8378], ["O", 0.1916, 0.8306, 0.6522], ["O", 0.2411, 0.8039, 0.9147], ["Ti", 0.9743, 0.0939, 0.7721], ["O", 0.2478, 0.32, 0.9128], ["Ti", 0.4171, 0.2808, 0.8357], ["Ti", 0.8793, 0.7165, 0.825], ["O", 0.4722, 0.4511, 0.8101], ["N", 0.8065, 0.1422, 0.6521], ["O", 0.9845, 0.6638, 0.7029], ["O", 0.2443, 0.7466, 0.855], ["O", 0.5088, 0.8162, 0.8221], ["O", 0.9936, 0.523, 0.9623], ["Ti", 0.106, 0.0502, 0.8367], ["O", 0.286, 0.0808, 0.8204], ["N", 0.6455, 0.3432, 0.7481], ["O", 0.8367, 0.3296, 0.7011], ["O", 0.0059, 0.032, 0.6515], ["O", 0.6923, 0.8391, 0.6535], ["Ti", 0.8303, 0.4754, 0.7208], ["O", 0.014, 0.5298, 0.6509], ["O", 0.6479, 0.0615, 0.907], ["O", 0.0379, 0.8744, 0.807], ["Ti", 0.562, 0.1411, 0.8848], ["O", 0.3118, 0.1412, 0.6522], ["Ti", 0.611, 0.4552, 0.7812], ["O", 0.7019, 0.3816, 0.9593], ["Ti", 0.1328, 0.6511, 0.6804], ["O", 0.7834, 0.9786, 0.7692], ["O", 0.4939, 0.636, 0.7035], ["O", 0.0047, 0.0279, 0.9644], ["Ti", 0.2469, 0.4073, 0.8759], ["O", 0.9769, 0.892, 0.8599], ["Ti", 0.318, 0.4918, 0.9427], ["Ti", 0.1837, 0.6545, 0.893], ["O", 0.3298, 0.3318, 0.6979], ["O", 0.5875, 0.3066, 0.8091], ["Ti", 0.0175, 0.3597, 0.7228], ["O", 0.1648, 0.8435, 0.9652], ["O", 0.1274, 0.8136, 0.7492], ["O", 0.4769, 0.5051, 0.9614], ["O", 0.3678, 0.1091, 0.7602], ["Ti", 0.203, 0.9499, 0.781], ["Ti", 0.8277, 0.0149, 0.6804], ["Ti", 0.9434, 0.8683, 0.9019], ["O", 0.3149, 0.6372, 0.9639], ["Ti", 0.1633, 0.1683, 0.6795], ["O", 0.0433, 0.2672, 0.7544], ["Ti", 0.3246, 0.9871, 0.6819], ["Ti", 0.5095, 0.3634, 0.7176], ["N", 0.1677, 0.0048, 0.6982], ["O", 0.0501, 0.9945, 0.7533], ["O", 0.0203, 0.1154, 0.8121], ["O", 0.5121, 0.2952, 0.867], ["O", 0.1736, 0.3316, 0.9646], ["O", 0.2305, 0.2393, 0.8535]]}, "structure_after_r2scan": {"lattice_angstrom": [[9.228, 5.328, 0.0], [-9.228, 5.328, 0.0], [0.0, 0.0, 44.53]], "sites_fractional": [["Si", 0.0021, 0.5007, 0.6149], ["Si", 0.1714, 0.8305, 0.615], ["Si", 0.0022, 0.002, 0.6152], ["Si", 0.1722, 0.3319, 0.6148], ["Si", 0.3324, 0.662, 0.6155], ["Si", 0.3319, 0.1613, 0.6156], ["Si", 0.5035, 0.503, 0.6154], ["Si", 0.6726, 0.8325, 0.6168], ["Si", 0.5012, 0.0004, 0.6156], ["Si", 0.669, 0.3295, 0.6158], ["Si", 0.8325, 0.6637, 0.6149], ["Si", 0.8323, 0.1617, 0.6144], ["C", 0.169, 0.6651, 0.6005], ["C", 0.3351, 0.9981, 0.6009], ["C", 0.1687, 0.1652, 0.6006], ["C", 0.3358, 0.4994, 0.6008], ["C", 0.5023, 0.8317, 0.6036], ["C", 0.5009, 0.3321, 0.6031], ["C", 0.6687, 0.6669, 0.6008], ["C", 0.8347, 0.9971, 0.6007], ["C", 0.667, 0.1642, 0.6004], ["C", 0.8339, 0.4979, 0.6015], ["C", 0.0028, 0.8326, 0.6028], ["C", 0.0023, 0.3319, 0.6024], ["Si", 0.1672, 0.6664, 0.5586], ["Si", 0.3337, 0.9997, 0.5588], ["Si", 0.167, 0.1664, 0.5587], ["Si", 0.3338, 0.5, 0.5587], ["Si", 0.5006, 0.833, 0.5597], ["Si", 0.5, 0.3331, 0.5596], ["Si", 0.6668, 0.667, 0.5588], ["Si", 0.8332, 0.999, 0.5587], ["Si", 0.6663, 0.166, 0.5586], ["Si", 0.8331, 0.4994, 0.559], ["Si", 0.0005, 0.8333, 0.5594], ["Si", 0.0004, 0.333, 0.5592], ["C", 0.1667, 0.5, 0.5449], ["C", 0.3333, 0.8333, 0.5449], ["C", 0.1667, 1.0, 0.5449], ["C", 0.3333, 0.3333, 0.5449], ["C", 0.5, 0.6667, 0.5449], ["C", 0.5, 0.1667, 0.5449], ["C", 0.6667, 0.5, 0.5449], ["C", 0.8333, 0.8333, 0.5449], ["C", 0.6667, 1.0, 0.5449], ["C", 0.8333, 0.3333, 0.5449], ["C", 0.0, 0.6667, 0.5449], ["C", 0.0, 0.1667, 0.5449], ["Si", 0.1667, 0.5, 0.5023], ["Si", 0.3333, 0.8333, 0.5023], ["Si", 0.1667, 1.0, 0.5023], ["Si", 0.3333, 0.3333, 0.5023], ["Si", 0.5, 0.6667, 0.5023], ["Si", 0.5, 0.1667, 0.5023], ["Si", 0.6667, 0.5, 0.5023], ["Si", 0.8333, 0.8333, 0.5023], ["Si", 0.6667, 1.0, 0.5023], ["Si", 0.8333, 0.3333, 0.5023], ["Si", 0.0, 0.6667, 0.5023], ["Si", 0.0, 0.1667, 0.5023], ["C", 0.1667, 0.6667, 0.4882], ["C", 0.3333, 0.0, 0.4882], ["C", 0.1667, 0.1667, 0.4882], ["C", 0.3333, 0.5, 0.4882], ["C", 0.5, 0.8333, 0.4882], ["C", 0.5, 0.3333, 0.4882], ["C", 0.6667, 0.6667, 0.4882], ["C", 0.8333, 0.0, 0.4882], ["C", 0.6667, 0.1667, 0.4882], ["C", 0.8333, 0.5, 0.4882], ["C", 0.0, 0.8333, 0.4882], ["C", 0.0, 0.3333, 0.4882], ["Si", 0.1667, 0.6667, 0.4458], ["Si", 0.3333, 0.0, 0.4458], ["Si", 0.1667, 0.1667, 0.4458], ["Si", 0.3333, 0.5, 0.4458], ["Si", 0.5, 0.8333, 0.4458], ["Si", 0.5, 0.3333, 0.4458], ["Si", 0.6667, 0.6667, 0.4458], ["Si", 0.8333, 0.0, 0.4458], ["Si", 0.6667, 0.1667, 0.4458], ["Si", 0.8333, 0.5, 0.4458], ["Si", 0.0, 0.8333, 0.4458], ["Si", 0.0, 0.3333, 0.4458], ["C", 1.0, 0.5, 0.4318], ["C", 0.1667, 0.8333, 0.4318], ["C", 0.0, 0.0, 0.4318], ["C", 0.1667, 0.3333, 0.4318], ["C", 0.3333, 0.6667, 0.4318], ["C", 0.3333, 0.1667, 0.4318], ["C", 0.5, 0.5, 0.4318], ["C", 0.6667, 0.8333, 0.4318], ["C", 0.5, 1.0, 0.4318], ["C", 0.6667, 0.3333, 0.4318], ["C", 0.8333, 0.6667, 0.4318], ["C", 0.8333, 0.1667, 0.4318], ["Si", 1.0, 0.5, 0.3892], ["Si", 0.1667, 0.8333, 0.3892], ["Si", 0.0, 0.0, 0.3892], ["Si", 0.1667, 0.3333, 0.3892], ["Si", 0.3333, 0.6667, 0.3892], ["Si", 0.3333, 0.1667, 0.3892], ["Si", 0.5, 0.5, 0.3892], ["Si", 0.6667, 0.8333, 0.3892], ["Si", 0.5, 1.0, 0.3892], ["Si", 0.6667, 0.3333, 0.3892], ["Si", 0.8333, 0.6667, 0.3892], ["Si", 0.8333, 0.1667, 0.3892], ["C", 0.1667, 0.6667, 0.3751], ["C", 0.3333, 0.0, 0.3751], ["C", 0.1667, 0.1667, 0.3751], ["C", 0.3333, 0.5, 0.3751], ["C", 0.5, 0.8333, 0.3751], ["C", 0.5, 0.3333, 0.3751], ["C", 0.6667, 0.6667, 0.3751], ["C", 0.8333, 0.0, 0.3751], ["C", 0.6667, 0.1667, 0.3751], ["C", 0.8333, 0.5, 0.3751], ["C", 0.0, 0.8333, 0.3751], ["C", 0.0, 0.3333, 0.3751], ["H", 0.1667, 0.6667, 0.3511], ["H", 0.3333, 0.0, 0.3511], ["H", 0.1667, 0.1667, 0.3511], ["H", 0.3333, 0.5, 0.3511], ["H", 0.5, 0.8333, 0.3511], ["H", 0.5, 0.3333, 0.3511], ["H", 0.6667, 0.6667, 0.3511], ["H", 0.8333, 0.0, 0.3511], ["H", 0.6667, 0.1667, 0.3511], ["H", 0.8333, 0.5, 0.3511], ["H", 0.0, 0.8333, 0.3511], ["H", 0.0, 0.3333, 0.3511], ["Si", 0.9982, 0.5049, 0.9995], ["Si", 0.1647, 0.835, 0.0014], ["Si", 0.9988, 0.004, 0.001], ["Si", 0.1656, 0.3327, 0.0017], ["Si", 0.3282, 0.6629, 0.0003], ["Si", 0.3307, 0.1643, 1.0], ["Si", 0.4966, 0.501, 0.9993], ["Si", 0.6638, 0.8363, 0.9994], ["Si", 0.4927, 0.9988, 0.9992], ["Si", 0.6694, 0.341, 0.9974], ["Si", 0.8328, 0.6703, 0.0023], ["Si", 0.8311, 0.1659, 0.9986], ["C", 0.1649, 0.6671, 0.0142], ["C", 0.3317, 0.0008, 0.0153], ["C", 0.1664, 0.168, 0.0152], ["C", 0.3318, 0.4996, 0.015], ["C", 0.4959, 0.8328, 0.0132], ["C", 0.4999, 0.335, 0.0122], ["C", 0.6631, 0.6684, 0.0133], ["C", 0.8304, 0.001, 0.0143], ["C", 0.6644, 0.1689, 0.0116], ["C", 0.8323, 0.5019, 0.0148], ["C", 0.9988, 0.8369, 0.0149], ["C", 0.9975, 0.335, 0.0126], ["Si", 0.1663, 0.6665, 0.0565], ["Si", 0.3333, 0.0003, 0.0569], ["Si", 0.1669, 0.1667, 0.057], ["Si", 0.3333, 0.4998, 0.0569], ["Si", 0.499, 0.8331, 0.0561], ["Si", 0.5002, 0.3335, 0.0557], ["Si", 0.6655, 0.6669, 0.0563], ["Si", 0.8325, 0.0, 0.0564], ["Si", 0.6661, 0.1673, 0.0554], ["Si", 0.833, 0.4997, 0.0567], ["Si", 0.0, 0.8343, 0.0569], ["Si", 0.9992, 0.3335, 0.056], ["C", 0.1667, 0.5, 0.0706], ["C", 0.3333, 0.8333, 0.0706], ["C", 0.1667, 1.0, 0.0706], ["C", 0.3333, 0.3333, 0.0706], ["C", 0.5, 0.6667, 0.0706], ["C", 0.5, 0.1667, 0.0706], ["C", 0.6667, 0.5, 0.0706], ["C", 0.8333, 0.8333, 0.0706], ["C", 0.6667, 1.0, 0.0706], ["C", 0.8333, 0.3333, 0.0706], ["C", 0.0, 0.6667, 0.0706], ["C", 0.0, 0.1667, 0.0706], ["Si", 0.1667, 0.5, 0.1131], ["Si", 0.3333, 0.8333, 0.1131], ["Si", 0.1667, 1.0, 0.1131], ["Si", 0.3333, 0.3333, 0.1131], ["Si", 0.5, 0.6667, 0.1131], ["Si", 0.5, 0.1667, 0.1131], ["Si", 0.6667, 0.5, 0.1131], ["Si", 0.8333, 0.8333, 0.1131], ["Si", 0.6667, 1.0, 0.1131], ["Si", 0.8333, 0.3333, 0.1131], ["Si", 0.0, 0.6667, 0.1131], ["Si", 0.0, 0.1667, 0.1131], ["C", 0.1667, 0.6667, 0.1273], ["C", 0.3333, 0.0, 0.1273], ["C", 0.1667, 0.1667, 0.1273], ["C", 0.3333, 0.5, 0.1273], ["C", 0.5, 0.8333, 0.1273], ["C", 0.5, 0.3333, 0.1273], ["C", 0.6667, 0.6667, 0.1273], ["C", 0.8333, 0.0, 0.1273], ["C", 0.6667, 0.1667, 0.1273], ["C", 0.8333, 0.5, 0.1273], ["C", 0.0, 0.8333, 0.1273], ["C", 0.0, 0.3333, 0.1273], ["Si", 0.1667, 0.6667, 0.1696], ["Si", 0.3333, 0.0, 0.1696], ["Si", 0.1667, 0.1667, 0.1696], ["Si", 0.3333, 0.5, 0.1696], ["Si", 0.5, 0.8333, 0.1696], ["Si", 0.5, 0.3333, 0.1696], ["Si", 0.6667, 0.6667, 0.1696], ["Si", 0.8333, 0.0, 0.1696], ["Si", 0.6667, 0.1667, 0.1696], ["Si", 0.8333, 0.5, 0.1696], ["Si", 0.0, 0.8333, 0.1696], ["Si", 0.0, 0.3333, 0.1696], ["C", 1.0, 0.5, 0.1836], ["C", 0.1667, 0.8333, 0.1836], ["C", 0.0, 0.0, 0.1836], ["C", 0.1667, 0.3333, 0.1836], ["C", 0.3333, 0.6667, 0.1836], ["C", 0.3333, 0.1667, 0.1836], ["C", 0.5, 0.5, 0.1836], ["C", 0.6667, 0.8333, 0.1836], ["C", 0.5, 1.0, 0.1836], ["C", 0.6667, 0.3333, 0.1836], ["C", 0.8333, 0.6667, 0.1836], ["C", 0.8333, 0.1667, 0.1836], ["Si", 1.0, 0.5, 0.2262], ["Si", 0.1667, 0.8333, 0.2262], ["Si", 0.0, 0.0, 0.2262], ["Si", 0.1667, 0.3333, 0.2262], ["Si", 0.3333, 0.6667, 0.2262], ["Si", 0.3333, 0.1667, 0.2262], ["Si", 0.5, 0.5, 0.2262], ["Si", 0.6667, 0.8333, 0.2262], ["Si", 0.5, 1.0, 0.2262], ["Si", 0.6667, 0.3333, 0.2262], ["Si", 0.8333, 0.6667, 0.2262], ["Si", 0.8333, 0.1667, 0.2262], ["C", 0.1667, 0.6667, 0.2403], ["C", 0.3333, 0.0, 0.2403], ["C", 0.1667, 0.1667, 0.2403], ["C", 0.3333, 0.5, 0.2403], ["C", 0.5, 0.8333, 0.2403], ["C", 0.5, 0.3333, 0.2403], ["C", 0.6667, 0.6667, 0.2403], ["C", 0.8333, 0.0, 0.2403], ["C", 0.6667, 0.1667, 0.2403], ["C", 0.8333, 0.5, 0.2403], ["C", 0.0, 0.8333, 0.2403], ["C", 0.0, 0.3333, 0.2403], ["H", 0.1667, 0.6667, 0.2644], ["H", 0.3333, 0.0, 0.2644], ["H", 0.1667, 0.1667, 0.2644], ["H", 0.3333, 0.5, 0.2644], ["H", 0.5, 0.8333, 0.2644], ["H", 0.5, 0.3333, 0.2644], ["H", 0.6667, 0.6667, 0.2644], ["H", 0.8333, 0.0, 0.2644], ["H", 0.6667, 0.1667, 0.2644], ["H", 0.8333, 0.5, 0.2644], ["H", 0.0, 0.8333, 0.2644], ["H", 0.0, 0.3333, 0.2644], ["Ti", 0.1699, 0.1459, 0.9413], ["O", 0.4218, 0.0734, 0.9053], ["O", 0.6736, 0.3107, 0.6521], ["O", 0.815, 0.6571, 0.6514], ["Ti", 0.7531, 0.9998, 0.9359], ["O", 0.5091, 0.5286, 0.6521], ["O", 0.0097, 0.1618, 0.6987], ["O", 0.1105, 0.3856, 0.8579], ["Ti", 0.3117, 0.966, 0.9396], ["Ti", 0.6969, 0.6621, 0.6798], ["Ti", 0.5498, 0.6215, 0.8245], ["O", 0.0039, 0.511, 0.8901], ["O", 0.4979, 0.1362, 0.7041], ["Ti", 0.0275, 0.8495, 0.7198], ["Ti", 0.3347, 0.4983, 0.6781], ["O", 0.434, 0.5312, 0.856], ["N", 0.3059, 0.8237, 0.7902], ["O", 0.5866, 0.6789, 0.7789], ["Ti", 0.2871, 0.7383, 0.7508], ["O", 0.8813, 0.2981, 0.8132], ["O", 0.7046, 0.0374, 0.7029], ["O", 0.6626, 0.8501, 0.9624], ["O", 0.7979, 0.5824, 0.7805], ["O", 0.4847, 0.4334, 0.7494], ["Ti", 0.5475, 0.1136, 0.7469], ["O", 0.8817, 0.6663, 0.9097], ["O", 0.9359, 0.5611, 0.8346], ["O", 0.6201, 0.0621, 0.7842], ["O", 0.3032, 0.5595, 0.904], ["O", 0.4676, 0.9887, 0.9626], ["O", 0.1409, 0.9885, 0.9175], ["O", 0.7638, 0.262, 0.8625], ["Ti", 0.6992, 0.1936, 0.8195], ["O", 0.1983, 0.3322, 0.6515], ["O", 0.5296, 0.0291, 0.8457], ["N", 0.1798, 0.5017, 0.7003], ["O", 0.4981, 0.0139, 0.6529], ["N", 0.6787, 0.4971, 0.702], ["O", 0.8376, 0.6721, 0.9657], ["Ti", 0.4644, 0.6115, 0.7455], ["O", 0.8445, 0.8242, 0.7026], ["Ti", 0.6137, 0.8772, 0.7779], ["Ti", 0.9465, 0.4097, 0.854], ["N", 0.4914, 0.821, 0.7454], ["O", 0.9757, 0.4621, 0.7453], ["O", 0.83, 0.1546, 0.9616], ["Ti", 0.8509, 0.5424, 0.9429], ["N", 0.3149, 0.1448, 0.9614], ["O", 0.2954, 0.8167, 0.7031], ["O", 0.315, 0.6399, 0.6527], ["Ti", 0.3967, 0.8507, 0.8284], ["O", 0.2855, 0.567, 0.7574], ["O", 0.8579, 0.9468, 0.9114], ["Ti", 0.6813, 0.1671, 0.6752], ["O", 0.7333, 0.6802, 0.8343], ["O", 0.1937, 0.8238, 0.6519], ["O", 0.2412, 0.7955, 0.9138], ["Ti", 0.9891, 0.0843, 0.7707], ["O", 0.2548, 0.3105, 0.9126], ["Ti", 0.4324, 0.262, 0.8341], ["Ti", 0.8876, 0.676, 0.8163], ["O", 0.4855, 0.4311, 0.8087], ["N", 0.8091, 0.136, 0.6524], ["O", 0.9918, 0.6538, 0.7031], ["O", 0.2681, 0.7274, 0.8539], ["O", 0.5335, 0.7975, 0.8201], ["O", 0.9893, 0.5195, 0.9625], ["Ti", 0.1185, 0.0378, 0.8355], ["O", 0.2975, 0.0685, 0.8179], ["N", 0.6504, 0.3182, 0.7462], ["O", 0.8472, 0.3245, 0.7005], ["O", 0.005, 0.0243, 0.6518], ["O", 0.6949, 0.8337, 0.6541], ["Ti", 0.839, 0.4655, 0.7212], ["O", 0.0148, 0.5209, 0.6513], ["O", 0.6587, 0.0444, 0.9074], ["O", 0.0503, 0.8523, 0.808], ["Ti", 0.5747, 0.1236, 0.884], ["O", 0.3104, 0.1345, 0.6521], ["Ti", 0.6175, 0.4275, 0.7779], ["O", 0.6943, 0.3765, 0.9606], ["Ti", 0.1413, 0.6412, 0.6795], ["O", 0.7987, 0.9672, 0.765], ["O", 0.4988, 0.6199, 0.7038], ["O", 0.005, 0.027, 0.9647], ["Ti", 0.2647, 0.3921, 0.8748], ["O", 0.0063, 0.9037, 0.8627], ["Ti", 0.3229, 0.4884, 0.9426], ["Ti", 0.1986, 0.6482, 0.8918], ["O", 0.3324, 0.3219, 0.6974], ["O", 0.6034, 0.2882, 0.8073], ["Ti", 0.0262, 0.3486, 0.7226], ["O", 0.1664, 0.8383, 0.9653], ["O", 0.1357, 0.7949, 0.749], ["O", 0.4798, 0.5031, 0.962], ["O", 0.3797, 0.0804, 0.7593], ["Ti", 0.2104, 0.9287, 0.7805], ["Ti", 0.8287, 0.0088, 0.6806], ["Ti", 0.9604, 0.8588, 0.9026], ["O", 0.3128, 0.6299, 0.9637], ["Ti", 0.1661, 0.1567, 0.679], ["O", 0.061, 0.2603, 0.754], ["Ti", 0.3272, 0.9739, 0.6808], ["Ti", 0.514, 0.3436, 0.715], ["N", 0.1714, 0.9951, 0.6985], ["O", 0.0634, 0.9782, 0.7544], ["O", 0.0228, 0.0943, 0.811], ["O", 0.5297, 0.2779, 0.8654], ["O", 0.1764, 0.3288, 0.9643], ["O", 0.2505, 0.2259, 0.8524]]}, "definitions": "The barrier for holes is the channel's valence edge less the insulator's, and that for electrons is the insulator's conduction edge less the channel's. By our own rule, the glass's valence edge passes over one filled level for every 20 anions, which in oxides usually puts it 0.2 to 0.7 eV under the highest, and with nitrogen can put it further. Its conduction edge passes over up to as many empty levels that are spread over fewer than ten atoms.", "run_times": ["r²SCAN and HSE06 on the channel's crystal (8 atoms): 8 s on 16 vCPUs (Intel Xeon).", "melt, quench and vibrations of the glass with PET-MAD, 6 runs (105 atoms): 2,280 to 2,873 s each on 4 vCPUs (AMD EPYC).", "r²SCAN relaxation of the glass in the DFT code, 6 runs (105 atoms): 161 to 489 s each on 16 vCPUs (AMD EPYC).", "levels of the glass in the DFT code, once with HSE06 and twice with dielectric-dependent PBE0, 6 runs (105 atoms): 326 to 529 s each on 16 vCPUs (AMD EPYC, Intel Xeon).", "melt and quench of the insulator on the channel with PET-MAD, 10 runs (278 atoms): 992 to 1,793 s each on 16 vCPUs (AMD EPYC, Intel Xeon).", "r²SCAN relaxation of the stack in the DFT code, 10 runs (374 atoms): 241 to 903 s each on 16 vCPUs (AMD EPYC, Intel Xeon)."]}